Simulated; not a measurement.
{"formula": "RhCu", "space_group": "R-3m", "property": "electric field gradients and quadrupole couplings", "method": {"name": "r²SCAN", "program": "dft", "known_error": "In our tests on 74 crystals, none a known magnet or with a U, 83 quadrupole couplings lay typically 10% from the measured ones, but small ones can be far off, and in four salts with nearly degenerate d orbitals Fe's Mössbauer splittings were mostly 1.6 to 3 times too large."}, "notes": ["The gradients are for atoms at rest. Vzz is the tensor's principal value of largest size. A coupling is the size of eQVzz/h, for the isotope's tabulated quadrupole moment Q (Stone, IAEA, INDC(NDS)-0833, 2021).", "The gradients are those of the magnetic state, whose order, uneven filling of the orbitals or slight distortion can give a site a gradient or an asymmetry that the structure's symmetry forbids. Where it makes a site's atoms differ, the largest is given. An NQR line leaves out the hyperfine field of that order, which would split it."], "caution": "Some of these results are doubtful; see the notes after them.", "values": {"sites": {"Rh": {"Vzz_1e21_V_per_m2": -3.24, "asymmetry": 0.0}, "Cu": {"Vzz_1e21_V_per_m2": -0.69, "asymmetry": 0.0, "Vzz_axis": "along c", "isotope": "63Cu", "quadrupole_coupling_size_MHz": 3.7, "highest_NQR_line_MHz": 1.85}}}, "structure": {"cell": {"a": 2.646, "c": 12.688}, "sites": [["Rh", "3a", 0, 0, 0], ["Cu", "3b", 0, 0, 0.5]], "relaxed_in": "r²SCAN", "starting_structure": "a calculated one from the Materials Project"}, "ground_state": {"method": "r²SCAN", "program": "dft", "energy_above_hull_meV_per_atom": 62, "magnetic_order": "ferromagnetic", "kind_of_order_is_decided_in_this_method": false}, "notes_on_the_results": {"notes": ["By Löwdin's projections, Cu's d orbitals hold 9.73 electrons, and dxy + dx²−y² − (dxz + dyz)/2 − dz² is +0.06, with z along the axis of Vzz. These counts move charge from anions to cations, so they compare only between sites with like neighbours, and to about 0.03 electron. A positive imbalance makes Vzz more positive, but uneven p orbitals, which aren't counted, often outweigh it.", "At Rh, a coarser mesh of k-points may change the gradient by up to a quarter, or by 0.04 × 10²¹ V/m² where it is small.", "The remaining notes are on the crystal's structure and ground state.", "Another structure of this formula, one from Alexandria in space group P4/nmm, lies 27 meV per atom below the crystal.", "The magnetic order is undecided, since the lowest states are too close to rank with confidence. DFT often gives a metal weak moments that the real one lacks, so this one's may not be real.", "The ground state leaves out spin–orbit coupling, which is strong on Rh, and can change or remove the moments, and with them the order and any gap."]}, "run_times": {"this_property": ["r²SCAN single point with electric field gradients (2 atoms, 42,592 k-points, spin-polarised): 69 s on 16 vCPUs (Intel Xeon).", "r²SCAN single point with electric field gradients (2 atoms, 16,384 k-points, spin-polarised): 99 s on 4 vCPUs (Intel Xeon).", "r²SCAN single point (2 atoms, 8,788 k-points, spin-polarised): 87 s on 4 vCPUs (Intel Xeon).", "Together these used 31 vCPU-minutes."]}}